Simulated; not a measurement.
{"property": "XPS core-level shifts at a defect", "host": "α-quartz SiO₂", "formula": "SiO2", "space_group": "P3_221", "defect": "an interstitial H", "symbol": "H_i(-1)", "charge": -1, "series": ["Core-level shifts of the host's atoms around an interstitial guest in α-quartz SiO₂"], "method": "Every value is calculated by DFT, and not measured, in the plane-wave PAW program VASP 6.6.1. The cell has 144 sites, on a lattice from r²SCAN in our DFT code, with one mean-value k-point, a cutoff of 410 eV and the PAW files H, O and Si_GW. The start is the lowest state of this charge in an earlier search of many sites, shapes and spins, in r²SCAN and HSE06. Its relaxation is in the meta-GGA r²SCAN, as a closed shell. That state's bonds, charges and core levels are used to choose at most three atoms, within 5.5 Å of the defect. On that structure, r²SCAN, the screened hybrid HSE06 and the GGA PBEsol give each one's binding energy as the difference of two total energies (ΔSCF), without and with a whole core hole. Its electron leaves the cell, the valence electrons relax, and the atoms and the other core electrons are held. The hole has no spin, and there is no spin–orbit coupling. Such an energy holds a constant of the PAW file, so only its shift is given, from a reference in the same supercell. Our own code aligns each cell with the perfect one by its far atoms' core levels, and takes out the potential of a charged defect's images, as Kumagai and Oba's point charges (Phys. Rev. B 89, 195205) in the crystal's calculated static permittivity. Bader charges are from critic2, with the smooth valence density summed in the whole density's basins, so they can differ from all-electron ones. The warm-ups start from neutral atoms' density, which in a charged cell draws a harmless warning from VASP's mixer (BRMIX).", "definitions": "A positive shift is to a higher binding energy. It's that between two peaks of one sample, with one Fermi level, in the limit of few defects. A defect that moves the Fermi level also moves all the peaks together, which isn't counted. A charged defect's own potential is counted, with no screening by free carriers or by a nearby defect of the other sign. The initial-state part is from the Kohn–Sham core level in the ground state, and the screening part is the rest, which is negative where the electrons screen the hole better than at the reference. The final state is the one that an SCF with a closed shell reached, and there are no satellites, widths or intensities. Few atoms lie beside a dilute defect, so a shift doesn't show that its peak could be seen. A small v is a vacancy.", "lab_check": "This method missed its lab check, whose mark was a mean miss of 25%. On 36 shifts of a host's atom with one or two known bonds changed, r²SCAN's mean miss was 0.63 eV, or 56% of the measured shifts' mean size (59% in HSE06 and 52% in PBEsol). Of the 34 that were measured at 0.3 eV or more, it gave 33 the right sign and 1 almost no shift, but it gave the smaller shift of Si–H in silicon the wrong sign. All are lines of O, C, Si, Ge or As, so no metal's line was checked, and none was measured at a lone defect in a bulk crystal. They are of the same bond at a surface, at an interface or in a film, where its strain, screening and charge differ. Our shift was too large in 13 of the 14 where our defect was charged (mostly O–H), and too small in 15 of the 22 where it was neutral. On 6 shifts between two forms of a guest, mostly in heavily doped or implanted samples, r²SCAN's mean miss was 2.55 eV (89%), with every sign right. Most of that miss is from two shifts in SiO₂ between forms of opposite charge, which it made about 2.5 times too large.", "known_error": "In our tests in r²SCAN, a cell about twice as large moved 35 shifts at 16 charged defects by a mean 0.02 eV (1.5% of their mean size) and at most 0.08, and 12 shifts at 6 neutral ones by a mean 0.04 eV (6%) and at most 0.15, at a deep defect in silicon. A cutoff of 600 eV with harder PAW files for the light elements moved 20 shifts by a mean 0.01 eV (0.7%). Like atoms' core levels in the perfect cells differ by up to 0.04 eV, and mostly by under 0.01, so a shift of under 0.1 eV means little. Searching 61 defects again, with three times the random moves, found a lower state at 7 of their 183 stable charges (4%).", "notes": ["H has no core level.", "In our tests on a few gas molecules, the frozen core of this PAW file for Si made Si 2p shifts about 10% larger than all-electron ΔSCF's in PySCF with bonds to F or Cl, and about 20% with bonds to O."], "lines": [{"line": "Si 2p", "atom": "Si2", "which": "the Si whose bonds the defect changes most, or one of several such, which is on or near a site of its own, 1.5 Å from the nearest part of the defect", "neighbours_in_r²SCAN": "1 H at 1.51 Å and 4 O at 1.67 to 1.75 Å", "Bader_charge_in_r²SCAN_e": 3.15, "against": "the line of Si in the perfect crystal", "shift_eV": {"r²SCAN": -2.37, "HSE06": -2.39, "PBEsol": -2.32}, "agreement_between_methods": "The three methods agree on the sign. They span 0.07 eV, or 3% of their mean size.", "parts_in_r²SCAN_eV": {"initial_state": -2.03, "screening": -0.34}, "alignment_and_images_included_in_r²SCAN_eV": -0.71, "reference_sites_in_r²SCAN": [{"neighbours": "4 O at 1.61 to 1.62 Å", "Bader_charge_e": 3.23}]}, {"line": "O 1s", "atom": "O15", "which": "of the O at and around the defect, the one with the largest initial-state shift, which is on or near a site of its own, 3.3 Å from the nearest part of the defect", "neighbours_in_r²SCAN": "2 Si at 1.58 to 1.75 Å", "Bader_charge_in_r²SCAN_e": -1.6, "against": "the line of O in the perfect crystal", "shift_eV": {"r²SCAN": -2.47, "HSE06": -2.48, "PBEsol": -2.37}, "agreement_between_methods": "The three methods agree on the sign. They span 0.11 eV, or 5% of their mean size.", "parts_in_r²SCAN_eV": {"initial_state": -2.27, "screening": -0.2}, "alignment_and_images_included_in_r²SCAN_eV": -0.68, "reference_sites_in_r²SCAN": [{"neighbours": "2 Si at 1.61 to 1.62 Å", "Bader_charge_e": -1.62}]}], "structure_in_r²SCAN": {"shape": "One H lies between the sites, with 1 Si at 1.51 Å.", "largest_force_eV_per_Å": 0.03, "triplet_above_the_closed_shell_at_this_structure_and_k_point_eV": 5.5, "nearest_and_most_shifted_atoms": {"columns": "atom, x, y and z (Å from the defect's middle), Bader charge (e), and initial-state shift (eV; O 1s and Si 2p) from its own site in the perfect crystal, or for one of the defect's own atoms from its reference", "rows": ["H1 0.000 0.000 0.000 -0.69 –", "Si2 -0.336 1.378 -0.522 +3.15 -2.03", "O3 -1.548 1.413 0.627 -1.62 -1.97", "O4 -0.313 0.728 -2.099 -1.61 -1.80", "O5 1.103 2.038 0.049 -1.61 -1.77", "O6 1.566 -1.161 -1.488 -1.62 -0.96", "O7 1.631 0.091 1.915 -1.62 -0.96", "Si8 0.553 -0.523 -2.586 +3.22 -1.17", "O9 -1.484 -2.306 0.018 -1.62 -0.74", "Si10 2.056 1.488 1.209 +3.22 -1.16", "O11 -0.320 -1.677 2.330 -1.62 -0.72", "Si12 -0.423 -2.763 1.140 +3.23 -0.66", "Si13 0.606 -0.530 2.988 +3.23 -0.73", "O14 1.008 -2.970 0.437 -1.62 -0.70", "O15 -0.873 2.906 -1.190 -1.60 -2.27", "Si16 2.013 -2.502 -0.737 +3.23 -0.71", "Si17 -3.005 1.558 1.183 +3.23 -1.23", "Si18 -1.772 3.559 -2.311 +3.22 -1.27"]}, "primitive_cell_Å": ["4.9192 0.0000 0.0000", "-2.4596 4.2602 0.0000", "0.0000 0.0000 5.4160"], "supercell_matrix": [[-2, 1, 0], [-2, -3, 0], [2, 1, 2]], "nearest_image_Å": 13}, "run_times": ["r²SCAN relaxation in VASP, with core levels and a triplet's single point (145 atoms): 939 s on 16 vCPUs (AMD EPYC).", "r²SCAN relaxation of the perfect cell in VASP, with core levels and Bader charges (144 atoms): 271 s on 16 vCPUs (Intel Xeon).", "r²SCAN single point in VASP, and its Bader charges in critic2, 2 runs (144 to 145 atoms): 167 to 191 s each on 16 vCPUs (AMD EPYC).", "r²SCAN single points without a core hole and with each, in VASP, from a semilocal warm-up, 3 runs (144 to 145 atoms): 248 to 458 s each on 16 vCPUs (AMD EPYC, Intel Xeon).", "HSE06 single point without a core hole, in VASP, from a semilocal warm-up, 2 runs (144 to 145 atoms): 608 s each on 16 vCPUs (AMD EPYC).", "HSE06 single point with a core hole, in VASP, from a semilocal warm-up, 4 runs (144 to 145 atoms): 434 to 1,044 s each on 16 vCPUs (AMD EPYC, Intel Xeon).", "PBEsol single points without a core hole and with each, in VASP, from a semilocal warm-up, 3 runs (144 to 145 atoms): 152 to 231 s each on 16 vCPUs (AMD EPYC).", "PBEsol single point without a core hole, in VASP, from a semilocal warm-up (144 atoms): 74 s on 16 vCPUs (Intel Xeon)."]}